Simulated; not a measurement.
{"property": "binding energies and charge levels of a defect pair", "host": "α-Al₂O₃", "formula": "Al2O3", "space_group": "R-3c", "defect": "F on a site of O next to F on a site of O", "symbol": "F_O–F_O", "method": "The defects' values and the gaps are calculated by DFT, and not measured. The main ones are the hybrid HSE06's, with PBE0's and r²SCAN's beside them where those were obtained. The program is the DFT code, a plane-wave PAW code, at 420 eV, with one mean-value k-point in each supercell. In every functional the cell is held at r²SCAN's lattice, and the host's sites and the distances between them are r²SCAN's. At each charge r²SCAN relaxed many starts in the small cell (sites, bonds made or broken, spins and random moves), and the best of those in the main cell. HSE06 then relaxed the best few at the charges that might be stable, with further starts where a carrier might settle on one atom. PBE0, whose gap is wider, relaxed HSE06's lowest states again. Charged cells have Kumagai and Oba's correction (Phys. Rev. B 89, 195205), by our own code, with the static permittivity. Band edges are the perfect crystal's in the same functional, a hybrid's from a coarse mesh plus r²SCAN's change to a fine one, and they aren't shifted to the measured gap. As a check of the size, r²SCAN's lowest structures were relaxed again in the large cell. There is no spin–orbit coupling, dispersion term or vibrational energy. Each run's spin is collinear and fixed. Open shells with no net spin were tried only on dangling bonds in a covalent crystal, or where some moments had turned over by themselves. Holes on separate anions were mostly tried only with parallel spins, so their net spin is undecided.", "known_error": "Against 60 measured levels of pairs, most of them in Si and none a deep one in an oxide, this method's HSE06 missed by 0.09 eV on average and by at most 0.42, so close levels or spins may be in the wrong order, and 14 of the 60 came out metastable or at or beyond a band's edge. Against 18 measured binding energies HSE06 missed by 0.21 eV on average and by at most 0.74, nearly always binding too strongly. Other functionals' values weren't checked against measurements. Levels in wide-gap oxides and nitrides are probably less sure, since they move with the share of exact exchange. The large cell moved about 95% of r²SCAN's levels and bindings by 0.09 eV or less, though it tends to move a layered host's further. Searching 61 defects again, with three times the random moves, found a lower state in HSE06 for 5 of them, by 0.2 to 0.5 eV, and at 7 of 183 stable charges.", "definitions": "The two parts are nearest neighbours of their kinds of site, and an interstitial lies beside its partner or on an atom beside it. A binding energy is the separate parts' energy less the pair's, so it's positive where they attract. At a fixed charge the parts share it in the cheapest way that their counted states allow, which may leave a hole (h⁺) or an electron (e⁻) to the crystal. At a given Fermi level each has its own stable charge, and electrons come and go at that level. A neutral defect is the lowest of its neutral state and its charged ones with their carriers given to the crystal, at the band's edge or self-trapped. Each charge has the lowest sites, shape and spin that were found for it, so a level may join states on unlike sites. Levels are thermodynamic. Stable charges, structures and unlabelled values are HSE06's. A level at or just beyond an edge is of a localised state, and may lie inside the real gap, above all where HSE06's is too narrow. Another functional's values are for the same charges, from its own valence band, and may lie outside its own gap. They're left out where no such state was obtained in it, or its lowest isn't counted. A state isn't counted if a carrier has over 30% of its weight spread on the far half of the atoms, so shallow, hydrogen-like levels are missing, and such a donor or acceptor shows as charged across the gap. Nor is one in which the host breaks down at an extreme charge, by joining its anions with more holes than the parts bring or by further atoms leaving their sites, though most that have a milder charge's shape do count, as do most pairs with v_O at +2. Such states weren't searched in full. A state's energy is its cell's less the perfect cell's, with its electrons exchanged at the valence band's top and no reservoir for its atoms. Its nearest atoms are in Å from its middle. An atom's moment is the spin in its share of the cell, which can be a neighbour's dangling bond's. A small v is a vacancy.", "notes_with_values_in_HSE06_unless_they_name_another_method": ["Some of these results are doubtful; see the notes after them."], "band_gap_eV": {"HSE06": 8.11, "PBE0": 8.86, "r2SCAN": 7.14}, "binding_energies": {"at_fixed_charge": [{"reaction": "F_O(+1) + F_O(+1) → F_O–F_O(+2)", "binding_eV": {"HSE06": -0.4, "PBE0": -0.4, "r2SCAN": -0.41, "r2SCAN_in_the_large_cell": -0.41}}, {"reaction": "F_O(-1) + F_O(+1) → F_O–F_O(0)", "binding_eV": {"HSE06": 1.44, "PBE0": 1.43, "r2SCAN": 1.39, "r2SCAN_in_the_large_cell": 1.42}}, {"reaction": "F_O(-1) + F_O(-1) → F_O–F_O(-2)", "binding_eV": {"HSE06": 1.0, "PBE0": 1.0, "r2SCAN": 1.04, "r2SCAN_in_the_large_cell": 1.07}}], "by_fermi_level_in_HSE06": [{"fermi_level": "the valence band's top", "reaction": "F_O(+1) + F_O(+1) → F_O–F_O(+2)", "binding_eV": {"HSE06": -0.4}}, {"fermi_level": "mid-gap", "reaction": "F_O(+1) + F_O(+1) → F_O–F_O(+2)", "binding_eV": {"HSE06": -0.4}}, {"fermi_level": "the conduction band's bottom", "reaction": "F_O(-1) + F_O(-1) → F_O–F_O(-2)", "binding_eV": {"HSE06": 1.0}}], "between_neutral_defects_in_HSE06": {"binding_eV": {"HSE06": 2.49}, "with_their_carriers_in_the_crystal": []}, "further_apart_in_r2SCAN": {"charge": 2, "about": "Some pairings beyond nearest neighbours, on the nearest pair's kinds of site, each relaxed once at its spin, with no search. A negative energy means that it's bound more strongly.", "pairings": [{"sites_apart_Å": 3.79, "energy_above_the_nearest_pair_eV": {"r2SCAN": 0.14}}, {"sites_apart_Å": 3.96, "energy_above_the_nearest_pair_eV": {"r2SCAN": -0.11}}, {"sites_apart_Å": 4.34, "energy_above_the_nearest_pair_eV": {"r2SCAN": -0.05}}]}}, "stable_charges_in_HSE06": [2, 0, -2], "charge_transition_levels": [{"transition": "(+2/0)", "above_valence_band_eV": {"HSE06": 6.6, "PBE0": 6.99, "r2SCAN": 5.88, "r2SCAN_in_the_large_cell": 5.88}, "below_conduction_band_in_HSE06_eV": 1.51}, {"transition": "(0/-2)", "above_valence_band_eV": {"HSE06": 7.74, "PBE0": 8.12, "r2SCAN": 6.96, "r2SCAN_in_the_large_cell": 6.96}, "below_conduction_band_in_HSE06_eV": 0.36}], "levels_of_metastable_charges_between": [{"transition": "(+2/+1)", "above_valence_band_eV": {"HSE06": 6.92, "r2SCAN": 6.13}, "below_conduction_band_in_HSE06_eV": 1.19}, {"transition": "(+1/0)", "above_valence_band_eV": {"HSE06": 6.28, "r2SCAN": 5.63}, "below_conduction_band_in_HSE06_eV": 1.82}, {"transition": "(0/-1)", "above_valence_band_eV": {"HSE06": 7.8, "r2SCAN": 6.91}, "below_conduction_band_in_HSE06_eV": 0.3}, {"transition": "(-1/-2)", "above_valence_band_eV": {"HSE06": 7.68, "r2SCAN": 7.0}, "below_conduction_band_in_HSE06_eV": 0.43}], "parts_alone": {"F_O": {"stable_charges_in_HSE06": [1, -1], "charge_transition_levels": [{"transition": "(+1/-1)", "above_valence_band_eV": {"HSE06": 7.52, "PBE0": 7.9, "r2SCAN": 6.78, "r2SCAN_in_the_large_cell": 6.79}, "below_conduction_band_in_HSE06_eV": 0.59}], "levels_of_metastable_charges_between": [{"transition": "(+1/0)", "above_valence_band_eV": {"HSE06": 8.04, "PBE0": 8.44, "r2SCAN": 7.26, "r2SCAN_in_the_large_cell": 7.25}, "below_conduction_band_in_HSE06_eV": 0.06}, {"transition": "(0/-1)", "above_valence_band_eV": {"HSE06": 7.0, "PBE0": 7.37, "r2SCAN": 6.31, "r2SCAN_in_the_large_cell": 6.32}, "below_conduction_band_in_HSE06_eV": 1.11}]}}, "states": [{"method": "HSE06", "charge": 2, "stable_for_fermi_levels_eV": [0.0, 6.6], "net_spin_μB": 0, "structure": "One F lies on a 4-fold site of O, with 4 Al at 1.91 to 2.21 Å. One F lies on a 4-fold site of O, with 4 Al at 1.90 to 2.23 Å. Those two atoms are 2.70 Å apart.", "energy_eV": {"HSE06": -487.657}, "of_which_Kumagai_Oba_correction_eV": 0.67, "nearest_atoms": ["F 1.17 -0.67 0.00", "F -1.17 0.67 0.00", "Al -0.45 -0.77 1.00", "Al -0.33 2.16 -0.94", "Al 2.02 -2.16 -0.94", "Al 2.02 0.79 1.39", "Al 2.04 0.78 -1.42", "Al -2.88 0.71 -1.42", "Al -2.90 0.71 1.40", "O 3.37 0.68 -0.02", "O -3.47 -0.52 0.00", "O 0.33 0.56 2.12", "O 1.25 1.92 -0.01"], "next_state_found": {"method": "HSE06", "higher_by_eV": {"HSE06": 0.05}, "net_spin_μB": 0, "structure": "One F lies on a 4-fold site of O, with 4 Al at 1.90 to 2.27 Å. One F lies on a 4-fold site of O, with 4 Al at 1.94 to 2.21 Å. Those two atoms are 2.60 Å apart."}}, {"method": "HSE06", "charge": 1, "stable_for_fermi_levels_eV": null, "net_spin_μB": 1, "structure": "One F lies 0.44 Å from a 4-fold site of O, with 2 Al at 1.80 to 1.86 Å. One F lies 0.44 Å from a 4-fold site of O, with 2 Al at 1.80 to 1.86 Å. Those two atoms are 3.37 Å apart. Its largest moments, in μB, are 0.23 on Al, 0.23 on Al, 0.13 on F and 0.13 on F.", "energy_eV": {"HSE06": -480.738}, "of_which_Kumagai_Oba_correction_eV": 0.172}, {"method": "HSE06", "charge": 0, "stable_for_fermi_levels_eV": [6.6, 7.74], "net_spin_μB": 0, "structure": "One F lies 0.66 Å from a 4-fold site of O, with 2 Al at 1.74 to 1.82 Å. One F lies 0.66 Å from a 4-fold site of O, with 2 Al at 1.74 to 1.83 Å. Those two atoms are 3.79 Å apart.", "energy_eV": {"HSE06": -474.457}, "of_which_Kumagai_Oba_correction_eV": 0, "nearest_atoms": ["F 1.64 0.94 0.13", "F -1.64 -0.94 -0.13", "Al -3.00 -0.68 0.92", "Al 2.10 2.26 -0.92", "Al 1.98 -0.68 0.90", "Al -0.40 -2.05 -0.89", "O -3.65 -2.18 0.04", "O 3.72 2.06 -0.04", "O -1.89 -2.06 -2.22", "O 2.73 0.61 2.23", "Al -0.43 0.79 -1.28", "Al -0.46 0.77 1.28", "O -1.36 -3.40 -0.02", "O 3.63 -0.53 0.02", "O 2.71 0.88 -2.18", "O -2.12 -1.90 2.19"], "next_state_found": {"method": "HSE06", "higher_by_eV": {"HSE06": 0.18}, "net_spin_μB": 0, "structure": "One F lies between the sites, with 3 Al at 1.87 to 2.38 Å, 1 F at 2.14 Å and 2 O at 2.26 to 2.31 Å. One F lies 0.46 Å from a 4-fold site of O, with 3 Al at 1.89 to 1.98 Å, 1 F at 2.14 Å and 2 O at 2.44 Å. A 4-fold site of O is empty, 1.29 Å from the F and 3.18 Å from the F. Those two atoms are 2.14 Å apart. Of the host's other atoms, these have drawn together: Al–Al from 3.50 to 2.85 Å. Of the host's other atoms, these have drawn apart: Al–O from 1.97 to 2.58 Å."}}, {"method": "HSE06", "charge": -1, "stable_for_fermi_levels_eV": null, "net_spin_μB": 1, "structure": "One F lies between the sites, with 4 Al at 1.89 to 2.45 Å, 1 F at 2.06 Å and 2 O at 2.24 to 2.37 Å. One F lies 0.71 Å from a 4-fold site of O, with 3 Al at 1.83 to 2.11 Å, 1 F at 2.06 Å and 1 O at 2.29 Å. A 4-fold site of O is empty, 1.61 Å from the F and 3.42 Å from the F. Those two atoms are 2.06 Å apart. Of the host's other atoms, these have drawn together: Al–Al from 3.50 to 2.67 Å and Al–Al from 3.22 to 2.61 Å. Of the host's other atoms, these have drawn apart: Al–O from 1.97 to 2.91 Å. Its largest moments, in μB, are 0.24 on Al, 0.20 on Al and 0.18 on Al.", "energy_eV": {"HSE06": -466.652}, "of_which_Kumagai_Oba_correction_eV": 0.145}, {"method": "HSE06", "charge": -2, "stable_for_fermi_levels_eV": [7.74, 8.11], "net_spin_μB": 0, "structure": "One F lies between the sites, with 2 Al at 1.77 to 2.08 Å, 1 F at 2.13 Å and 3 O at 2.18 to 2.27 Å. One F lies 0.83 Å from a 4-fold site of O, with 3 Al at 1.77 to 2.17 Å, 1 F at 2.13 Å and 1 O at 2.27 Å. A 4-fold site of O is empty, 3.04 Å from the F and 3.15 Å from the F. Those two atoms are 2.13 Å apart. Of the host's other atoms, these have drawn together: Al–Al from 3.22 to 2.55 Å and Al–Al from 3.50 to 2.74 Å. Of the host's other atoms, these have drawn apart: Al–O from 1.97 to 2.61 Å and Al–O from 1.97 to 2.84 Å.", "energy_eV": {"HSE06": -458.974}, "of_which_Kumagai_Oba_correction_eV": 0.585, "nearest_atoms": ["F 1.09 -0.42 -0.76", "F 0.69 1.15 0.61", "Al -1.38 -1.80 -0.16", "Al 1.34 -0.90 0.92", "Al 1.42 2.02 -0.76", "Al -1.18 0.50 1.32", "Al -3.48 -0.92 0.98", "Al -0.98 0.42 -1.33", "Al 1.36 -0.79 -2.80", "O 2.23 0.79 -2.19", "O -0.37 -0.87 -2.38", "O -0.41 2.05 2.38", "O 3.11 -0.76 0.22", "O 0.48 -2.42 0.23", "O 2.09 0.39 2.35", "O 0.59 3.48 0.12", "O 3.04 1.81 0.11", "O 2.26 -2.23 -2.02", "O -1.84 1.86 0.21"], "next_state_found": {"method": "HSE06", "higher_by_eV": {"HSE06": 0.09}, "net_spin_μB": 0, "structure": "One F lies between the sites, with 3 Al at 1.86 to 2.33 Å, 1 F at 2.05 Å and 2 O at 2.26 to 2.37 Å. One F lies 0.75 Å from a 4-fold site of O, with 3 Al at 1.83 to 2.15 Å, 1 F at 2.05 Å and 1 O at 2.27 Å. A 4-fold site of O is empty, 1.69 Å from the F and 3.46 Å from the F. Those two atoms are 2.05 Å apart. Of the host's other atoms, these have drawn together: Al–Al from 3.50 to 2.53 Å and Al–Al from 3.22 to 2.48 Å. Of the host's other atoms, these have drawn apart: Al–O from 1.97 to 2.67 Å and Al–O from 1.97 to 3.08 Å."}}], "search": {"charges_tried": [-6, -5, -4, -3, -2, -1, 0, 1, 2], "r2SCAN_relaxations_in_the_small_cell": 521, "r2SCAN_relaxations_in_the_main_cell": 60, "HSE06_relaxations": 30}, "host_crystal": {"lattice": "relaxed in r²SCAN", "primitive_cell_Å": ["-4.7587 0.0000 0.0000", "2.3794 -4.1212 0.0000", "-2.3794 1.3737 4.3315"], "atoms_Å": ["Al -4.7587 0.0000 1.9243", "Al 0.0000 -2.7474 2.4072", "Al -2.3794 -1.3737 0.2415", "Al -2.3794 -1.3737 4.0901", "O -3.3008 0.0000 3.2487", "O -1.4579 -2.7474 1.0829", "O -3.1083 -2.8586 3.2487", "O -1.6504 0.1112 1.0829", "O -0.7289 -1.2626 3.2487", "O -4.0298 -1.4849 1.0829"], "static_permittivity_in_r2SCAN_xx_yy_zz": [9.3, 9.3, 11.3], "supercells": {"small": {"atoms": 80, "nearest_image_Å": 9.5}, "main": {"atoms": 190, "nearest_image_Å": 12.7, "matrix": [[-2, -3, -1], [0, 2, -1], [3, 0, -1]], "k_point": [0.23, -0.23, -0.25]}, "large": {"atoms": 380, "nearest_image_Å": 16.1}}}, "notes_on_the_results": {"notes_with_values_in_HSE06_unless_they_name_another_method": ["As the cell gives it, F_O–F_O would also take the charge -3 within 0.3 eV of the conduction band. That isn't counted, as those electrons may be the host's own, and so may those of any level as near to that band."]}, "run_times": ["search of many r²SCAN relaxations, four at a time, in the small cell, 11 runs (80 atoms): 341 to 1,187 s each on 16 vCPUs (AMD EPYC).", "r²SCAN relaxation, in the main cell, 65 runs: 32 to 268 s each on 8 vCPUs (AMD EPYC, Intel Xeon).", "HSE06 band edges, in the primitive cell (10 atoms): 9 s on 32 vCPUs (AMD EPYC).", "r²SCAN band edges, in the primitive cell, 2 runs (10 atoms): 8 to 29 s each on 32 vCPUs (AMD EPYC).", "HSE06 relaxation, in the main cell, 31 runs: 5 to 12 s each on one H100.", "r²SCAN relaxation, in the large cell: 32 s on 32 vCPUs (AMD EPYC).", "r²SCAN relaxation, in the large cell, 5 runs: 5 to 9 s each on one H100.", "PBE0 relaxation, in the main cell, 6 runs: 5 to 7 s each on one H100.", "PBE0 band edges, in the primitive cell (10 atoms): 10 s on 32 vCPUs (AMD EPYC)."]}